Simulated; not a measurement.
{"formula": "SrRuO3", "space_group": "I4/mcm", "property": "surface energy and work function", "of": {"face": "(1 0 1)", "termination": "half a plane of Ru, with O at 0.93 Å beneath it as cut"}, "method": {"name": "r²SCAN on a slab", "program": "dft", "known_error": "In our r²SCAN tests on four faces of Fe and Ni, work functions were 0.25 to 1.0 eV too low, and Fe's mean surface energy matched measurement; other magnets' are untested."}, "notes": ["The slab was started in the crystal's magnetic order, and no other was tried at the face.", "The surface stress is rough: in our test on one face of a metal, it went from 0.8 to 1.9 N/m with the mesh and the thickness.", "The moments are sizes, for each element's outermost atoms, however deep those lie. Each is within a sphere whose radius is about 0.4 of its atom's shortest bond, so a change in that bond at the face changes the value by that alone.", "The cut leaves half of one plane on each side, and a face that ends in a whole plane can have very different values.", "The cut breaks 22.4 Sr–O (2.56 to 3.04 Å) and 11.2 Ru–O (1.98 to 1.99 Å) bonds per nm², for the two new faces together.", "The slab is bare and stoichiometric. A learned potential (PET-OMat) chose its cut and starting positions, from which r²SCAN relaxed it, with its middle held. A reconstruction may have been missed, and no other thickness was tried.", "The remaining notes are on the crystal's structure and ground state.", "A real form can lie above another if it is made at high pressure or temperature. DFT can also misrank two forms, as r²SCAN puts rutile above anatase, and hcp Co above bcc.", "Without a U, r²SCAN can turn an insulating oxide or halide with moments into a metal.", "r²SCAN can give a metal moments that are too large, or that the real one lacks, and can choose the wrong order."], "caution": "The crystal's structure or ground state is in some doubt; see the notes after the results.", "structure": {"cell": {"a": 5.519, "c": 7.965}, "sites": [["Sr", "4b", 0, 0.5, 0.25], ["Ru", "4c", 0, 0, 0], ["O", "4a", 0, 0, 0.25], ["O", "8h", 0.2059, 0.7059, 0]], "relaxed_in": "r²SCAN", "starting_structure": "a calculated one from the Materials Project", "slab": {"atoms": 60, "thickness_A": 13.6, "surface_cell": {"a": 5.58, "b": 9.59, "gamma": 90.7}}}, "values": {"surface_energy_J_per_m2": 1.48, "work_function_eV": 3.93, "tensile_surface_stress_averaged_over_directions_N_per_m": -1.3, "outer_atoms_move_out_from_slab_middle_A": {"Ru": -0.64}, "moment_within_spheres_of_topmost_atoms_μB": {"Ru": 0.46}, "their_moment_within_spheres_in_the_crystal_μB": {"Ru": 1.12}}, "measured": ["Measured on SrRuO3 (perovskite, Pnma): work function 5.2 eV.", "Measured on SrRuO3 (Pnma): work function 5.3 eV (approximate value)."], "ground_state": {"method": "r²SCAN", "program": "dft", "energy_above_hull_meV_per_atom": 6, "magnetic_order": "ferromagnetic"}, "notes_on_the_results": {"notes": ["Another cut of this face gives 1.64 J/m², as the mean of its two sides.", "Another cut of this face gives 1.57 J/m².", "The remaining notes are on the crystal's structure and ground state.", "The crystal lies 6 meV per atom above another structure of this formula, one from the Materials Project in space group Pnma.", "The Ru ions lie on a symmetry axis and, by a rough count from the net moment, may have their d level partly filled, and no run started from a Jahn–Teller distortion that alternates from ion to ion. So r²SCAN could have missed a gap that needs such a distortion, or an order of the orbitals or charges.", "The ground state leaves out spin–orbit coupling, which is strong on Ru, and can change or remove the moments, and with them the order and any gap."]}, "run_times": {"this_property": ["The learned potential PET-OMat, first guess at the structure, which DFT may not use (10 atoms): 9 s on 4 vCPUs (AMD EPYC).", "The learned potential PET-OMat, screening and relaxations of candidate slabs, 3 runs (at most 96 atoms): from 69 s (1 face) to 3.3 min (12 faces) on 16 vCPUs (AMD EPYC), summing to 6.0 min.", "r²SCAN relaxation in a fixed cell, 5 runs (spin-polarised, cell with vacuum): from 41 s (30 atoms, 49 k-points, 6 steps) to 3.2 min (60 atoms, 28 k-points, 8 steps) on 16 vCPUs, summing to 10 min.", "r²SCAN single point, 10 runs (spin-polarised): from 31 s (10 atoms, 1,700 k-points) to 4.8 min (60 atoms, 60 k-points, cell with vacuum) on 16 vCPUs (AMD EPYC), summing to 19 min.", "Together these used 9.4 vCPU-hours.", "These runs were for 5 cuts of its faces together."]}}